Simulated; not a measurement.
{"formula": "Th2U2N7", "space_group": "Fd-3m", "property": "Bader charges", "method": {"name": "r²SCAN, with Bader's analysis of the density", "program": "our DFT code", "known_error": "In our tests on over 100 crystals, our DFT code's and VASP's mean charges of an element differed by 0.01 e in the median, and by about 0.3 e at most, in perchlorates, where our DFT code's match a calculation with all the electrons."}, "notes": ["Sites are numbered by element in the order of the structure's list, and are given only where an element's atoms differ by 0.05 e or more.", "A Bader charge is not an oxidation state: in a salt it's usually smaller, and in an alloy it also counts how the atoms share the space.", "Our own script averages the atoms' charges, and gives any maximum of the density on a bond between two like atoms of a non-metal or metalloid to those atoms.", "Electrons between the atoms, as in an electride, count as an atom's unless the density has a maximum there.", "The values leave out spin–orbit coupling.", "The remaining notes are on the crystal's structure and ground state.", "In our tests against measurement, r²SCAN bound U₂N₃ too strongly, by 0.12 to 0.15 eV per atom, though it had UN's formation energy right."], "values": {"mean_charges_e": {"Th": 2.53, "U": 2.57, "N": -1.46}, "charges_of_unlike_sites_e": {"N1": -1.73, "N2": -1.41}, "mean_basin_volumes_Å3": {"Th": 18.3, "U": 15.0, "N": 13.9}}, "structure": {"origin_choice": 2, "cell": {"a": 10.947}, "sites": [["Th", "16c", 0, 0, 0], ["U", "16d", 0.5, 0.5, 0.5], ["N", "8a", 0.125, 0.125, 0.125], ["N", "48f", 0.4133, 0.125, 0.125]], "relaxed_in": "r²SCAN", "starting_structure": "a calculated one from the Alexandria database"}, "ground_state": {"method": "r²SCAN", "program": "our DFT code", "energy_above_hull_meV_per_atom": 24, "magnetic_order": "none"}, "notes_on_the_results": {"notes": ["The remaining notes are on the crystal's structure and ground state.", "The ground state's Fermi level lies about 0.1 eV below a gap of about 1.4 eV, with 2 holes between them for every 22 atoms. DFT can miss strong correlation in the 5f bands of uranium, so the real states at the Fermi level may be quite different.", "Spin–orbit coupling takes the ground state's density of states at the Fermi level from 0.57 to 0.44 per eV per atom."]}, "run_times": {"this_property": ["Our DFT code, r²SCAN single point with Bader charges (22 atoms, 7×7×7 k-mesh): 47 s on 4 vCPUs (Intel Xeon)."]}}